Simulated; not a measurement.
{"material": "amorphous Al₇₄Si₂₆ oxynitride with 43% N", "nominal_atomic_percent": {"Al": 31.6, "N": 24.64, "O": 32.66, "Si": 11.1}, "how_its_cells_were_made": "The learned potential PET-MAD-S 1.6 cooled 6 melts of about 100 atoms (starting temperature 3500 to 4300 K) at 77 to 94 K/ps, with its pressure corrected to DFT's, to 45% of their starting temperature, and then to 300 K in a few ps. VASP, in r²SCAN+rVV10 without spin, then relaxed each glass's atoms and volume at 0 K. Springs kept the hot anions from pairing. So fast a quench leaves more disorder than a real glass has, and the composition may really crystallise or unmix.", "cell": "Number 2 of 6. One cell's values scatter about the glass's.", "atoms_in_the_cell": {"Al": 30, "N": 24, "O": 31, "Si": 11}, "structure": {"method": "A learned potential's quench, last relaxed in r²SCAN+rVV10 by our DFT code.", "cubic_cell_side_angstrom": 10.142, "positions_angstrom": {"Al": [[9.62, 8.36, 0.29], [7.28, 5.08, 6.23], [7.85, 7.72, 7.77], [1.88, 9.37, 4.72], [0.97, 5.67, 0.55], [4.79, 3.23, 0.39], [9.36, 9.16, 6.1], [8.17, 6.21, 1.46], [2.44, 4.38, 5.84], [2.92, 1.23, 6.45], [3.05, 5.9, 8.55], [4.02, 8.4, 6.69], [0.16, 4.3, 7.78], [2.13, 8.32, 1.65], [0.07, 6.61, 5.56], [2.34, 9.12, 8.76], [4.12, 5.78, 1.26], [9.75, 0.06, 3.19], [8.12, 1.73, 6.91], [9.2, 3.31, 1.47], [0.87, 7.16, 8.08], [3.74, 3.54, 3.35], [7.93, 0.3, 9.82], [6.96, 9.67, 5.0], [6.62, 4.36, 3.11], [4.16, 9.53, 3.73], [1.77, 3.09, 9.97], [5.66, 0.65, 7.7], [2.68, 6.49, 3.36], [5.53, 7.03, 4.14]], "N": [[3.56, 9.88, 5.53], [5.96, 8.94, 3.6], [3.29, 9.11, 0.26], [4.59, 6.51, 9.62], [6.83, 6.2, 7.67], [0.81, 2.79, 8.44], [9.53, 7.41, 7.11], [8.33, 3.65, 7.46], [5.79, 3.93, 8.96], [2.33, 6.41, 1.49], [1.98, 0.39, 7.78], [2.68, 7.57, 7.71], [1.02, 0.7, 4.17], [9.52, 0.65, 6.95], [6.54, 1.1, 5.95], [2.7, 8.36, 3.41], [0.4, 9.3, 1.64], [2.04, 1.37, 0.53], [5.02, 4.12, 2.01], [7.12, 1.42, 8.58], [8.45, 4.72, 2.53], [5.02, 9.13, 8.21], [1.2, 5.54, 8.88], [9.89, 1.74, 2.17]], "O": [[3.64, 4.66, 7.29], [0.83, 8.39, 9.35], [6.44, 5.54, 4.45], [0.57, 8.33, 5.2], [0.05, 3.4, 4.2], [7.82, 7.71, 2.22], [5.88, 3.72, 6.26], [4.39, 1.99, 7.48], [3.28, 4.05, 10.03], [7.11, 2.96, 4.06], [3.12, 5.0, 4.32], [2.32, 2.7, 5.8], [4.57, 6.61, 2.75], [8.59, 9.72, 4.38], [7.5, 8.81, 6.43], [6.99, 5.8, 0.3], [8.18, 8.7, 9.35], [8.03, 3.16, 0.21], [8.79, 5.43, 5.24], [0.55, 6.03, 3.83], [0.57, 3.99, 0.89], [4.57, 2.43, 4.41], [9.65, 6.64, 0.68], [3.96, 0.51, 2.41], [9.73, 0.72, 9.72], [0.97, 5.19, 6.34], [5.79, 8.56, 0.78], [4.7, 1.52, 0.14], [4.73, 7.32, 5.59], [7.59, 0.07, 1.43], [2.24, 2.92, 2.83]], "Si": [[3.54, 0.64, 0.88], [5.99, 2.44, 5.08], [7.43, 3.12, 8.88], [6.76, 8.92, 2.03], [4.74, 8.35, 9.72], [9.54, 4.85, 3.88], [4.83, 3.56, 7.53], [6.12, 5.74, 9.11], [0.97, 2.21, 3.49], [0.55, 0.77, 0.96], [0.54, 1.18, 8.04]]}}, "density": {"method": "The volume that VASP's r²SCAN+rVV10 gave after the learned potential's quench.", "known_error": "It was 4% from the measured density (root mean square) in 45 oxide glasses and dense films.", "g_per_cm3": 3.11}, "thermal_conductivity": {"method": "Calculated by the harmonic theory of Allen and Feldman, in r²SCAN+rVV10 without spin, by our plane-wave PAW DFT code. That relaxed the cell's atoms again at its volume, to 0.003 eV/Å, and found its force constants by perturbation theory, at 500 eV and Γ. They were interpolated to 4×4×4 wavevectors, with the long-ranged forces of the Born charges. A mode's diffusivity sums its couplings to the others by the heat flux, and we gave that sum's delta function a Gaussian's standard deviation of 1.7 meV, which is four spacings of the lower half of the modes. The modes have Bose–Einstein statistics, and the structure is frozen at every temperature. Anharmonicity, the long free paths of sound waves, any electrons' heat and a film's interfaces are left out.", "known_error": "It usually reads low, and it failed its check on films. For about 55 bulk oxide glasses at room temperature, it gave a median 0.8 of the measured value, and 0.65 to 1.1 for eight in ten. About a quarter of those were measured as diffusivities, which we multiplied by our own heat capacities. For 19 oxide and nitride films the median was 0.8 too, but that range was 0.5 to 1.6, and it predicted the changes between one laboratory's films no better than assuming none. In–Zn and In–Ga–Zn oxides read 0.45 to 0.75, and no oxide of Hf or Zr could be checked. Other temperatures are nearly unchecked, and the cold values can be much lower still, as Si₃N₄'s was at 100 K.", "cautions": ["Some of these results are doubtful; see the notes after them."], "at_300_k_w_per_m_k": 1.39, "along_x_y_and_z_at_300_k_w_per_m_k": [1.35, 1.44, 1.36], "by_temperature_w_per_m_k": {"100 K": 0.529, "150 K": 0.843, "200 K": 1.08, "250 K": 1.26, "300 K": 1.39, "400 K": 1.55, "500 K": 1.65, "600 K": 1.72}, "notes_on_the_results": {"cautions": ["In this cell, halving or doubling the Gaussian changes the value at 100 K by 10%."]}}, "dielectric_response": {"method": "Perturbation theory in r²SCAN+rVV10 by our DFT code, on a shifted 2×2×2 mesh, with the ions' part from the harmonic modes at Γ. One soft mode can dominate that part in a cell.", "known_error": "These weren't themselves checked against measurements. In 356 oxide cells both constants were a median 2% above those of a method in VASP, whose static constant erred by about 25% against measured oxides. That one was 1.6 to 1.8 times too high for five of nine films with much La or Zr, and only 0.4 to 0.6 of the four highest measured constants, those of Nb₂O₅, SrTa₂O₆, LaLuO₃ and a bismuth borate.", "electronic_dielectric_constant": 3.43, "static_dielectric_constant": 10.4, "mean_born_charges_e": {"Al": 2.73, "N": -2.3, "O": -1.98, "Si": 3.16}}, "run_times": ["r²SCAN+rVV10 relaxation, perturbation theory with a field and Allen–Feldman sums in our DFT code (96 atoms): 287 s on 16 vCPUs (AMD EPYC)."]}